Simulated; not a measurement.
{"material": "amorphous SiO₂/largely crystalline HfO₂ with an oxide layer of Be, at 3.6×10¹⁴ cations/cm²", "family": "thinner and thicker dipole layers between amorphous silica and largely crystalline hafnia", "design": {"dopant": "Be", "codopant": null, "share": 50, "cations": 4}, "added_cations_1e14_per_cm2": {"Be": 3.63}, "method": "Learned potentials made this structure. NEP89 quenched the two films, and PET-MAD relaxed them, and then, with every mass set to 25 u, melted the middle of the stack at 5000 K, held it at 3200 K for 4.5 ps, cooled it to 1400 K in 9 ps and then to 100 K, and relaxed it. r²SCAN at 500 eV (PAW, Γ point, dipole correction) then relaxed it for up to 12 steps, towards 0.12 eV/Å. Atoms tagged 0 stayed where the potentials put them, and those tagged 2 moved as one body. The undoped stacks' and crystalline oxides' values were calculated beforehand in the DFT code, with the same PAW files. A threshold shift is the vacuum step of a blank, which is the same stack with a layer of HfO₂, less this stack's. The blank's layer has as many cations as this one. What HSE06 adds to the blank is taken from a blank with eight. No cell was tested for whether bonds still join the silica to the hafnia.", "check_against_measurements": "At this dose the method failed its check. With La, Al and Y, mean shifts from the blank were 0.165 V off, where predicting no shift gives 0.166, though the three came out in the measured order. From the stack with no layer, which wasn't the check's zero, they were 0.05 V off. The measured values were interpolated or scaled from other doses, and the other elements and quantities are unchecked at this one. No measured shift was compared for Be.", "limits": "There is no silicon channel, gate metal or fixed charge, and the layer was put at the interface by hand. The potentials have no explicit long-range electrostatics. PET-MAD's energies favour large dipoles more than r²SCAN's do, so it probably exaggerates differences between layers. The slab's free faces can set its gap. The melt's height is fixed by an assumed volume for each oxide, which the added thickness mostly repeats.", "note": "This is one small glass. Its step scatters from glass to glass by 0.6 to 1.2 V, depending on the layer, so only the mean of many is a prediction. A state's shares are as the DFT code divides it among the atoms, and another division would give other shares.", "zero_of_the_shifts": "The blank only adds HfO₂ to HfO₂, which should shift nothing, yet its vacuum step lies 0.21 ± 0.05 V from that of the stack with no layer, for an unknown cause. So the zero of these shifts is unsure by about that much, and those from the blank were mostly more negative than the measured ones.", "threshold_shift_of_all_cells_V": {"mean": 0.007, "standard_error": 0.064, "cells": 128, "mean_from_the_stack_with_no_layer": 0.22}, "r2SCAN": {"vacuum_step_hafnia_less_silica_eV": -1.648, "slab_gap_eV": 4.524, "highest_filled_state_shares": {"O": 0.95, "Si": 0.0, "Hf": 0.05, "Be": 0.0}, "lowest_empty_state_shares": {"O": 0.39, "Si": 0.0, "Hf": 0.61, "Be": 0.0}, "threshold_shift_V": -0.058, "largest_force_left_eV_per_angstrom": 0.075, "dopants": {"Be": {"effective_coordination_number": 2.94, "oxygen_bond_angstrom": 1.572, "share_of_its_oxygens_on_Si": 0.67, "share_of_its_oxygens_on_Hf": 0.5}}, "Si_O_Si_bridges": 41, "oxygens_on_one_Si": 14, "O_O_bonds": 0}, "structure_from_the_learned_potentials": {"cell_angstrom": [10.5, 10.5, 27.0], "elements": "O O O O O Si Si O Si Si Si Si O O O O O O Si O O O Si O Si Si O Si Si O O O O O O Si O O O O Si O O O O Si Si Si O O O Si Si Si O O O O O O O Si O O O Si O O Si Si O O Hf Hf O Hf Hf O Hf O O O O O Hf O O O O Hf O O Hf Hf Hf Hf Hf O Hf O O Hf Hf O O O O O O O O Hf O O Hf O Hf O O O O O Hf O O Hf O O O O O Hf O O O O Hf O Hf O O O Hf O O O Be Be O Be Be O", "tags": "11100010101011010011110001001100010111001110101101010011110111000111000021212112221112111112212111112221211122222222222121111112212221112112122211111111", "positions_angstrom": [[7.317, 0.694, 9.59], [1.198, 7.976, 9.502], [6.026, 1.443, 11.893], [3.056, 2.138, 5.216], [9.836, 2.84, 7.508], [6.588, 8.017, 8.465], [5.722, 10.477, 12.602], [6.633, 6.939, 7.261], [2.752, 8.256, 9.209], [5.746, 5.693, 6.773], [4.018, 3.102, 14.804], [9.728, 3.36, 5.954], [9.209, 9.635, 10.49], [2.695, 7.389, 12.735], [7.892, 8.933, 8.31], [10.468, 0.847, 11.97], [4.562, 0.267, 6.383], [6.863, 2.815, 7.448], [6.607, 7.811, 11.499], [2.503, 0.98, 11.572], [8.0, 2.9, 10.862], [6.558, 7.374, 9.95], [1.737, 2.535, 6.049], [1.404, 1.349, 7.125], [3.181, 6.99, 6.628], [0.804, 6.423, 9.832], [0.522, 5.616, 8.457], [4.098, 9.515, 7.249], [9.582, 10.007, 12.041], [1.138, 5.325, 12.933], [2.936, 9.624, 8.401], [5.341, 8.984, 8.139], [10.031, 4.957, 6.079], [0.983, 3.214, 11.351], [1.696, 6.51, 6.227], [1.11, 1.593, 11.096], [3.631, 8.442, 10.542], [3.854, 5.033, 12.475], [3.284, 7.019, 8.263], [5.412, 4.876, 8.134], [3.901, 8.251, 12.095], [0.711, 1.494, 9.551], [5.237, 7.347, 12.267], [1.871, 3.975, 6.818], [4.155, 9.649, 16.127], [6.883, 3.196, 5.854], [2.508, 5.843, 12.171], [0.255, 3.956, 12.549], [3.531, 8.483, 6.127], [7.802, 2.464, 13.971], [0.426, 2.668, 5.093], [5.379, 4.95, 13.074], [5.512, 3.273, 8.248], [0.095, 1.511, 8.081], [10.122, 6.447, 10.887], [6.367, 9.427, 11.585], [2.156, 5.828, 10.596], [0.662, 8.638, 15.682], [6.562, 4.777, 5.724], [4.144, 9.799, 12.749], [4.466, 1.868, 15.718], [8.507, 10.183, 9.114], [9.449, 0.382, 7.983], [4.343, 6.039, 6.048], [8.344, 2.953, 5.246], [6.81, 1.947, 10.463], [5.58, 2.715, 9.742], [5.612, 5.798, 14.409], [0.892, 5.282, 6.919], [4.426, 1.811, 6.006], [4.299, 2.592, 7.43], [5.72, 2.302, 5.158], [7.373, 1.757, 21.477], [8.249, 0.583, 14.826], [2.12, 0.613, 21.896], [0.418, 8.253, 17.526], [3.872, 1.764, 21.476], [0.278, 6.307, 17.382], [1.186, 1.886, 15.173], [2.117, 5.867, 21.904], [0.37, 3.017, 19.897], [9.12, 8.307, 21.845], [4.187, 6.786, 17.049], [1.873, 0.182, 14.147], [0.351, 4.418, 17.738], [5.625, 0.613, 21.899], [6.027, 0.57, 14.1], [4.001, 4.227, 15.988], [8.958, 4.11, 18.331], [7.435, 8.538, 17.677], [0.015, 3.009, 13.81], [0.368, 5.542, 20.089], [3.868, 7.017, 21.474], [3.746, 2.946, 17.691], [9.121, 9.675, 20.367], [7.21, 3.052, 17.781], [5.648, 5.614, 16.39], [7.296, 4.211, 16.096], [9.68, 6.86, 12.816], [5.581, 4.313, 18.144], [9.118, 5.865, 21.907], [0.369, 1.76, 21.477], [5.622, 9.678, 20.371], [5.686, 9.476, 18.201], [5.62, 5.869, 21.903], [2.067, 9.201, 18.207], [8.31, 10.342, 12.969], [9.228, 4.579, 12.448], [7.373, 0.292, 20.079], [5.62, 3.055, 21.851], [9.121, 3.052, 21.859], [2.119, 9.681, 20.367], [2.117, 8.308, 21.84], [0.369, 8.268, 19.887], [7.371, 7.014, 21.476], [0.369, 0.295, 20.081], [9.12, 4.424, 20.384], [7.38, 3.015, 19.898], [5.616, 8.309, 21.846], [2.618, 2.865, 14.107], [3.871, 8.269, 19.888], [10.16, 0.468, 15.167], [8.864, 4.089, 14.797], [2.272, 4.312, 18.309], [2.118, 2.053, 16.916], [5.617, 0.404, 16.443], [7.258, 9.597, 15.957], [7.375, 8.264, 19.889], [3.869, 5.541, 20.091], [5.437, 1.734, 18.006], [3.874, 0.295, 20.083], [5.62, 4.429, 20.381], [2.122, 3.054, 21.851], [9.305, 5.979, 14.559], [7.107, 6.794, 17.061], [7.557, 1.531, 16.546], [0.368, 7.016, 21.473], [7.888, 7.394, 12.324], [3.869, 8.541, 17.684], [9.119, 0.608, 21.897], [9.235, 9.219, 18.134], [7.372, 5.541, 20.09], [2.117, 4.428, 20.38], [3.872, 3.017, 19.894], [10.294, 3.43, 16.119], [6.595, 4.821, 12.077], [7.904, 4.143, 11.693], [2.711, 0.289, 12.89], [5.239, 3.328, 13.703], [0.682, 9.713, 14.612], [6.371, 2.176, 13.464], [10.369, 8.818, 12.889]]}, "structure_after_r2SCAN": {"cell_angstrom": [10.5, 10.5, 27.0], "elements": "O O O O O Si Si O Si Si Si Si O O O O O O Si O O O Si O Si Si O Si Si O O O O O O Si O O O O Si O O O O Si Si Si O O O Si Si Si O O O O O O O Si O O O Si O O Si Si O O Hf Hf O Hf Hf O Hf O O O O O Hf O O O O Hf O O Hf Hf Hf Hf Hf O Hf O O Hf Hf O O O O O O O O Hf O O Hf O Hf O O O O O Hf O O Hf O O O O O Hf O O O O Hf O Hf O O O Hf O O O Be Be O Be Be O", "tags": "11100010101011010011110001001100010111001110101101010011110111000111000021212112221112111112212111112221211122222222222121111112212221112112122211111111", "positions_angstrom": [[7.261, 0.657, 9.581], [1.17, 7.959, 9.495], [5.91, 1.366, 11.891], [3.056, 2.138, 5.216], [9.836, 2.84, 7.508], [6.588, 8.017, 8.465], [5.596, 10.404, 12.598], [6.633, 6.939, 7.261], [2.721, 8.25, 9.198], [5.746, 5.693, 6.773], [3.86, 2.933, 14.85], [9.728, 3.36, 5.954], [9.161, 9.622, 10.492], [2.604, 7.323, 12.757], [7.892, 8.933, 8.31], [10.38, 0.811, 11.988], [4.562, 0.267, 6.383], [6.863, 2.815, 7.448], [6.509, 7.745, 11.498], [2.412, 0.925, 11.64], [7.921, 2.81, 10.925], [6.511, 7.348, 9.938], [1.737, 2.535, 6.049], [1.404, 1.349, 7.125], [3.181, 6.99, 6.628], [0.756, 6.413, 9.844], [0.522, 5.616, 8.457], [4.098, 9.515, 7.249], [9.505, 9.959, 12.055], [1.012, 5.282, 12.954], [2.936, 9.624, 8.401], [5.341, 8.984, 8.139], [10.031, 4.957, 6.079], [0.901, 3.165, 11.406], [1.696, 6.51, 6.227], [1.035, 1.552, 11.127], [3.558, 8.415, 10.557], [3.72, 4.938, 12.527], [3.284, 7.019, 8.263], [5.412, 4.876, 8.134], [3.808, 8.174, 12.104], [0.691, 1.482, 9.563], [5.139, 7.26, 12.251], [1.871, 3.975, 6.818], [3.999, 9.445, 16.188], [6.883, 3.196, 5.854], [2.397, 5.779, 12.201], [0.128, 3.91, 12.571], [3.531, 8.483, 6.127], [7.67, 2.366, 14.024], [0.426, 2.668, 5.093], [5.233, 4.812, 13.138], [5.512, 3.273, 8.248], [0.095, 1.511, 8.081], [10.057, 6.44, 10.879], [6.276, 9.358, 11.607], [2.082, 5.786, 10.622], [0.469, 8.524, 15.746], [6.562, 4.777, 5.724], [4.034, 9.716, 12.773], [4.246, 1.642, 15.7], [8.491, 10.186, 9.112], [9.449, 0.382, 7.983], [4.343, 6.039, 6.048], [8.344, 2.953, 5.246], [6.73, 1.881, 10.481], [5.545, 2.694, 9.738], [5.456, 5.667, 14.472], [0.892, 5.282, 6.919], [4.426, 1.811, 6.006], [4.299, 2.592, 7.43], [5.72, 2.302, 5.158], [7.192, 1.536, 21.547], [8.091, 0.461, 14.867], [1.939, 0.393, 21.966], [0.237, 8.081, 17.583], [3.691, 1.543, 21.546], [0.124, 6.127, 17.446], [1.001, 1.817, 15.194], [1.936, 5.646, 21.974], [0.189, 2.796, 19.968], [8.939, 8.086, 21.916], [4.02, 6.598, 17.115], [1.725, 0.088, 14.2], [0.184, 4.241, 17.806], [5.444, 0.392, 21.97], [5.911, 0.467, 14.101], [3.894, 4.033, 16.054], [8.792, 3.914, 18.396], [7.252, 8.387, 17.726], [-0.14, 2.975, 13.834], [0.186, 5.322, 20.159], [3.687, 6.796, 21.544], [3.562, 2.795, 17.757], [8.94, 9.454, 20.437], [7.042, 2.892, 17.835], [5.5, 5.455, 16.456], [7.144, 4.072, 16.166], [9.574, 6.791, 12.82], [5.412, 4.145, 18.212], [8.937, 5.644, 21.977], [0.188, 1.539, 21.547], [5.44, 9.457, 20.441], [5.507, 9.304, 18.269], [5.439, 5.648, 21.973], [1.892, 8.994, 18.271], [8.235, 10.276, 12.995], [9.121, 4.543, 12.409], [7.192, 0.071, 20.149], [5.438, 2.835, 21.921], [8.94, 2.831, 21.929], [1.938, 9.46, 20.438], [1.936, 8.088, 21.91], [0.188, 8.048, 19.957], [7.19, 6.793, 21.546], [0.188, 0.074, 20.151], [8.939, 4.203, 20.454], [7.198, 2.794, 19.968], [5.435, 8.089, 21.916], [2.448, 2.793, 14.154], [3.69, 8.048, 19.958], [10.003, 0.376, 15.22], [8.702, 4.013, 14.841], [2.107, 4.143, 18.387], [1.916, 1.968, 16.943], [5.431, 0.238, 16.476], [7.098, 9.457, 16.006], [7.194, 8.043, 19.96], [3.688, 5.321, 20.161], [5.237, 1.571, 18.023], [3.692, 0.074, 20.154], [5.439, 4.209, 20.451], [1.941, 2.834, 21.921], [9.134, 5.894, 14.555], [6.952, 6.64, 17.124], [7.374, 1.392, 16.585], [0.187, 6.795, 21.543], [7.78, 7.305, 12.321], [3.705, 8.349, 17.751], [8.938, 0.388, 21.967], [9.056, 9.031, 18.207], [7.191, 5.32, 20.16], [1.936, 4.207, 20.45], [3.691, 2.796, 19.964], [10.114, 3.324, 16.151], [6.462, 4.679, 12.158], [7.791, 4.06, 11.736], [2.571, 0.202, 12.95], [5.084, 3.189, 13.757], [0.553, 9.642, 14.72], [6.25, 2.076, 13.496], [10.271, 8.74, 12.868]]}, "run_times": ["melt and quench of 2 cells with the learned potential PET-MAD, 64 runs (152 atoms): 2,042 to 4,110 s each on 4 vCPUs (AMD EPYC, Intel Xeon).", "r²SCAN relaxation, 128 runs (152 atoms): 95 to 919 s each on 16 vCPUs (AMD EPYC, Intel Xeon).", "HSE06 single point, 4 runs (152 atoms): 384 to 696 s each on 16 vCPUs (AMD EPYC, Intel Xeon)."]}